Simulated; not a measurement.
{"formula": "YAsO3", "space_group": "R3m", "property": "Raman spectrum", "method": {"name": "harmonic modes at Γ, from force constants, Born charges and Raman tensors by perturbation theory in r²SCAN, with Placzek's formula for a powder's areas at 532 nm and 300 K, off resonance", "program": "The DFT code, with our own scripts for the modes, their symmetries and their areas", "known_error": "In our tests on 40 insulators, half of 110 measured Raman lines were met within 1.4%, and nine in ten within 7%; the line of largest area was the one that is measured strongest in 8 of 10 crystals (whose spectra we took from memory), and no efficiency was set against a measured one."}, "notes": ["Strongest means of largest area. Widths aren't calculated, and a narrow line may stand taller.", "Only a few kinds of bond are examined in naming a mode's motion, so it may also stretch others.", "Polar modes are given at their transverse frequencies, with only the Raman area that is scattered within about 15 cm⁻¹ of those. Their longitudinal and oblique waves scatter at other frequencies, and are left out of the lines, the total and the shares.", "Stability away from Γ wasn't calculated.", "The remaining notes are on the crystal's structure and ground state.", "The gap in r²SCAN is typically 20 to 30% too narrow, by our tests."], "values": {"lines_allowed_by_symmetry": 7, "strongest_line_cm-1": 746, "strongest_line_percent_of_area": 30, "strongest_line_efficiency_1e-9_per_cm_per_sr": 85, "total_efficiency_1e-9_per_cm_per_sr": 290, "lines": [{"frequency_cm-1": 176, "symmetry": "E", "area_percent_of_strongest": 31, "kinetic_energy_and_motion": "As 42%, Y 38%, O 19%"}, {"frequency_cm-1": 239, "symmetry": "A1", "area_percent_of_strongest": 38, "kinetic_energy_and_motion": "Y 57%, As 32%"}, {"frequency_cm-1": 285, "symmetry": "E", "area_percent_of_strongest": 13, "kinetic_energy_and_motion": "O 83%, Y 16%"}, {"frequency_cm-1": 421, "symmetry": "E", "area_percent_of_strongest": 52, "kinetic_energy_and_motion": "O 87%; bends AsO₃ groups"}, {"frequency_cm-1": 496, "symmetry": "A1", "area_percent_of_strongest": 44, "kinetic_energy_and_motion": "O 73%, As 26%; bends AsO₃ groups"}, {"frequency_cm-1": 587, "symmetry": "E", "area_percent_of_strongest": 59, "kinetic_energy_and_motion": "O 88%; stretches As–O antisymmetrically"}, {"frequency_cm-1": 746, "symmetry": "A1", "area_percent_of_strongest": 100, "kinetic_energy_and_motion": "O 94%; stretches As–O symmetrically"}], "optical_modes_by_where_symmetry_allows_them": {"Raman and infrared": "3A1 + 4E", "neither Raman nor infrared": "A2"}, "mean_electronic_permittivity": 3.23}, "structure": {"cell": {"a": 6.092, "c": 8.114}, "sites": [["Y", "3a", 0, 0, 0], ["As", "3a", 0, 0, 0.3554], ["O", "9b", 0.1922, 0.8078, 0.8983]], "relaxed_in": "r²SCAN", "starting_structure": "a calculated one from the Alexandria database"}, "ground_state": {"method": "r²SCAN", "program": "dft", "energy_above_hull_meV_per_atom": 77, "magnetic_order": "none"}, "notes_on_the_results": {"notes": ["In the vibration at 746 cm⁻¹, with the largest move of an atom taken as 0.1 Å, the first-order changes of length include +0.11 Å for As–O (1.80 Å long) and −0.08 to +0.04 Å for Y–O (2.19 to 2.40 Å long, and changing most at 2.19)."]}, "run_times": {"this_property": ["r²SCAN DFPT Γ-point phonons, permittivity and Born charges with their ground state (5 atoms, 108 k-points, further k-points of its own for the field's response): 23 s on 4 vCPUs (AMD EPYC).", "r²SCAN DFPT Raman tensors and χ⁽²⁾ with their ground state (5 atoms, 4×4×4 k-mesh, 5×5×5 k-mesh for the density and further k-points of its own for the field's response): 15 s on 16 vCPUs (Intel Xeon).", "Together these used 5.5 vCPU-minutes."]}}